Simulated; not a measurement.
{"formula": "C28H26N4NiS4", "space_group": "P-1", "property": "orbital make-up of the electronic states", "method": {"name": "r²SCAN+rVV10, with Löwdin's projections of the states", "program": "our DFT code", "known_error": "In our tests on 61 crystals, our DFT code and VASP agreed within 0.05 eV on a centre and 1 point on a share nine times in ten, but another choice of orbitals often changes a share by 10 to 60% of itself, and typically moves a centre by 0.1 eV, or by 0.3 for an early metal's d and 0.7 for a metal's p."}, "notes": ["Our DFT code projects the states on free atoms' orbitals, made orthogonal by Löwdin's method, and our own script averages over energy, so counts and shares are approximate.", "A shell's centre is the mean energy of the middle 80% of its filled states, over all its element's atoms, and its marks are the means around their 10% and 90% points. Its count includes its share of the bonds, so a formally empty shell has one too.", "Energies are from the valence-band top, and states are counted down to −12 eV. A shell may have gaps between its marks, so its centre is a mean and needn't be a level. Weight in a distant band can pull a mark far out, and the centre too.", "The shares of the highest filled and the lowest empty state are means over any states that are degenerate with them. Those within 0.3 eV can differ, since a flatter band nearby can outweigh that state.", "The rest of the states lies in shells that aren't named, such as most elements' outer s, or in no orbital, as between the atoms. Most metals' empty p shells aren't projected on, so their neighbours' counts and shares take in part of that weight."], "caution": "Some of these results are doubtful; see the notes after them.", "values": {"filled_shells": {"N 2p": {"electrons_per_atom": 3.2, "centre_eV": -5.24, "lower_mark_eV": -10.2, "upper_mark_eV": -1.9}, "H 1s": {"electrons_per_atom": 0.7, "centre_eV": -6.62, "lower_mark_eV": -10.1, "upper_mark_eV": -3.9}, "Ni 3d": {"electrons_per_atom": 8.8, "centre_eV": -1.08, "lower_mark_eV": -3.4, "upper_mark_eV": -0.1}, "C 2p": {"electrons_per_atom": 2.7, "centre_eV": -5.8, "lower_mark_eV": -9.9, "upper_mark_eV": -2.2}, "S 3p": {"electrons_per_atom": 4.3, "centre_eV": -3.27, "lower_mark_eV": -6.7, "upper_mark_eV": -1.2}}, "shares_within_0.3_eV_of_the_valence_band_top_percent": {"Ni 3d": 76, "S 3p": 16, "C 2p": 2, "N 2p": 2, "the rest": 3}, "shares_within_0.3_eV_of_the_conduction_band_bottom_percent": {"S 3p": 41, "Ni 3d": 35, "C 2p": 12, "N 2p": 3, "H 1s": 2, "the rest": 7}, "shares_of_the_highest_filled_state_percent": {"Ni 3d": 67, "S 3p": 31, "C 2p": 1, "the rest": 1}, "shares_of_the_lowest_empty_state_percent": {"S 3p": 44, "Ni 3d": 41, "C 2p": 7, "N 2p": 1, "H 1s": 1, "the rest": 6}}, "structure": {"cell": {"a": 6.297, "b": 9.748, "c": 11.407, "alpha": 74.2, "beta": 81.11, "gamma": 72.31}, "sites": [["N", "2i", 0.4118, 0.1509, 0.1343], ["N", "2i", 0.4464, 0.2302, 0.5246], ["H", "2i", 0.0559, 0.1534, 0.3341], ["H", "2i", 0.0998, 0.7369, 0.4849], ["H", "2i", 0.1658, 0.3097, 0.6314], ["H", "2i", 0.141, 0.6426, 0.2587], ["H", "2i", 0.1531, 0.4741, 0.129], ["H", "2i", 0.1378, 0.6939, 0.853], ["H", "2i", 0.15, 0.527, 0.7204], ["H", "2i", 0.3164, 0.785, 0.9704], ["H", "2i", 0.2941, 0.8547, 0.5924], ["H", "2i", 0.3188, 0.9387, 0.7589], ["H", "2i", 0.4174, 0.3228, 0.9794], ["H", "2i", 0.4831, 0.9587, 0.2727], ["H", "2i", 0.4867, 0.6401, 0.3378], ["Ni", "1a", 0, 0, 0], ["C", "2i", 0.0781, 0.2362, 0.4878], ["C", "2i", 0.1645, 0.1753, 0.3878], ["C", "2i", 0.2259, 0.2619, 0.5527], ["C", "2i", 0.2712, 0.1043, 0.09], ["C", "2i", 0.2989, 0.567, 0.2364], ["C", "2i", 0.3056, 0.473, 0.1632], ["C", "2i", 0.2959, 0.6206, 0.8271], ["C", "2i", 0.3032, 0.5264, 0.7531], ["C", "2i", 0.3938, 0.142, 0.3565], ["C", "2i", 0.502, 0.0707, 0.2526], ["C", "2i", 0.4939, 0.5669, 0.2799], ["C", "2i", 0.5259, 0.1715, 0.4287], ["C", "2i", 0.4886, 0.7316, 0.9399], ["C", "2i", 0.5082, 0.3768, 0.1324], ["S", "2i", 0.1546, 0.9639, 0.1687], ["S", "2i", 0.1769, 0.1724, 0.9463]], "relaxed_in": "r²SCAN+rVV10", "starting_structure": "a measured one from the Crystallography Open Database"}, "ground_state": {"method": "r²SCAN+rVV10", "program": "our DFT code", "energy_above_hull_meV_per_atom": 195, "magnetic_order": "none"}, "notes_on_the_results": {"notes": ["What a shell has below the lowest energy that is counted, as in the 2s bands of N, O and F, is left out, so its count can be short. That limit may run through a band here, so the marks and centres of N 2p and H 1s may depend on it.", "The remaining notes are on the crystal's structure and ground state.", "Its volume ends 7% smaller than in the measured structure from which it began. The calculation leaves out thermal and zero-point expansion.", "In our tests on crystals of molecules, so narrow a gap in r²SCAN+rVV10 was typically 40 to 50% narrower than HSE06's."]}, "run_times": {"this_property": ["Our DFT code, r²SCAN+rVV10 single point with density of states (63 atoms, 45 k-points, 300-point k-mesh for the density of states): 3.2 min on 16 vCPUs (Intel Xeon)."]}}